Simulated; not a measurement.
{"formula": "CsLiTiS3", "space_group": "Cmcm", "property": "band gap", "method": {"name": "HSE06, without phonons or spin–orbit coupling, but for the values that name the coupling", "program": "dft", "known_error": "In our tests on 150 semiconductors to which it gave 1 to 4 eV, HSE06 missed the measured gap by 0.3 eV on average, and was up to about 1 eV too narrow in ionic ones."}, "notes": ["Coordinates of k are in the reciprocal axes of the conventional cell."], "structure": {"cell": {"a": 6.943, "b": 12.391, "c": 6.725}, "sites": [["Cs", "4c", 0, 0.2374, 0.25], ["Li", "4c", 0, 0.9315, 0.25], ["Ti", "4c", 0, 0.5537, 0.25], ["S", "4c", 0, 0.73, 0.25], ["S", "8e", 0.2666, 0, 0]], "relaxed_in": "r²SCAN", "starting_structure": "a calculated one, made by putting other elements into a structure from the Materials Project or the Crystallography Open Database and relaxing it with the learned potential PET-OMat"}, "values": {"band_gap_eV": 2.11, "gap_type": "indirect", "valence_top_at": "zone-boundary point k = (0, 1, 0)", "conduction_bottom_at": "Γ", "least_direct_gap_eV": 2.2, "least_direct_gap_at": "zone-boundary point k = (0, 1, 0)", "band_gap_with_spin_orbit_eV": 2.12}, "ground_state": {"method": "r²SCAN", "program": "dft", "energy_above_hull_meV_per_atom": 17, "band_gap_eV": 1.39, "magnetic_order": "none"}, "notes_on_the_results": {"notes": ["The gap with spin–orbit coupling is HSE06's, plus the 0.01 eV that the coupling adds to the gap in r²SCAN on this structure."]}, "run_times": {"this_property": ["HSE06 single point with band energies (12 atoms, 64 k-points, bands at 1 k-point): 24 s on 16 vCPUs (Intel Xeon).", "r²SCAN+SOC single point with band energies (12 atoms, 36 k-points, with a search for the band edges over many further k-points): 15 s on 16 vCPUs (Intel Xeon).", "Together these used 10 vCPU-minutes.", "Of these, the runs added for a study of the band edges with spin–orbit coupling (methods run: r²SCAN+SOC) used 4.0 vCPU-minutes.", "A calculation may also rest on runs that weren't added for it."]}}